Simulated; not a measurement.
{"formula": "Cs3CoBr5", "space_group": "I4/mcm", "property": "vacancy", "of": {"defect": "Co vacancy", "charge": 0}, "method": {"name": "r²SCAN+U+rVV10 (U = 2.3 eV on Co) supercell, relaxed in a fixed cell", "program": "dft", "known_error": ""}, "notes": ["It is in a ferromagnetic supercell of 72 atoms that repeats every 13.4 Å.", "With a U, the energy of elemental Co has a shift that is fitted to measured formation enthalpies.", "In the compound the chemical potential of Co is at most its element's, and wherever it is lower, the vacancy costs less by as much.", "Only the neutral defect was calculated, though in a crystal with a gap a charged one may cost less.", "The remaining notes are on the crystal's structure and ground state.", "In our tests on five chlorides and bromides, the gap in r²SCAN with a U was up to 1.5 eV too narrow.", "r²SCAN+U+rVV10 can choose the wrong magnetic order, or give one to a crystal that really has none."], "caution": "The crystal's structure or ground state is in some doubt; see the notes after the results.", "values": {"formation_energy_with_its_atom_put_in_its_element_eV": 3.67, "element_as": "Co's fitted energy", "change_of_net_moment_muB": -1.0}, "structure": {"cell": {"a": 9.471, "c": 15.133}, "sites": [["Cs", "4a", 0, 0, 0.25], ["Cs", "8h", 0.1577, 0.6577, 0], ["Co", "4b", 0, 0.5, 0.25], ["Br", "4c", 0, 0, 0], ["Br", "16l", 0.1453, 0.6453, 0.3437]], "relaxed_in": "r²SCAN+U+rVV10 (U = 2.3 eV on Co)", "starting_structure": "a measured one from the Crystallography Open Database"}, "ground_state": {"method": "r²SCAN+U+rVV10", "program": "dft", "energy_above_hull_meV_per_atom": 0, "magnetic_order": "ferromagnetic", "kind_of_order_is_decided_in_this_method": false}, "notes_on_the_results": {"notes": ["Relaxing moves the nearest atoms: 4 Br by 0.26 Å inwards. The distances that shorten by 0.4 Å or more, to under 3.6 Å, are 2 Br–Br from 3.89 to 2.94 Å.", "The crystal's gap in r²SCAN+U+rVV10 is 3.09 eV, and the vacancy leaves 2.0 empty states in it, about 1.1 eV above the valence band.", "If Co's charge in the crystal is +2, as was assumed, its vacancy leaves two holes. A U can hold them on single atoms, so relaxations were started with them on chosen atoms, and with none chosen. In the lowest, no single atom with a U takes up much of them. Of the three starts, one ended in that state. The start on 1 Co at 6.7 Å and 1 Co at 9.5 Å ended with them on no single atom with a U, 0.44 eV higher, and with a net moment of 19.0 μB in the cell against the lowest's 23.0. The start with none chosen ended with them on no single atom with a U, 0.44 eV higher, and with a net moment of 19.0 μB in the cell against the lowest's 23.0. No start put a lone hole on a single anion. Other placements may be lower.", "A learned potential (PET-OMat) gave DFT its first guess, and found no other low minimum by pushing the atoms around this vacancy. Two further starting structures for DFT had a new bond between two of the vacancy's anions. Those gave no clearly lower form. Also relaxed: the same site from a starting structure with bonded anions, 0.06 eV higher (its largest move is Br's 0.56 Å and its shortest new contact is Br–Br at 2.92 Å).", "The remaining notes are on the crystal's structure and ground state.", "The magnetic order is undecided, since the lowest states are too close to rank with confidence.", "The gap depends on the order: in r²SCAN+U+rVV10 and on the same k-points, another state, with opposed spins and no net moment, has a gap that is 0.08 eV wider."]}, "run_times": {"this_property": ["The learned potential PET-OMat, relaxations of a supercell with a vacancy (71 atoms, 1 defect position): 31 s on 16 vCPUs (Intel Xeon).", "r²SCAN+U+rVV10 relaxation in a fixed cell, 10 runs (2 k-points, spin-polarised): from 52 s (71 atoms, 5 steps) to 2.4 min (71 atoms, 11 steps) on 16 vCPUs (AMD EPYC), summing to 15 min.", "r²SCAN+U+rVV10 single point (18 atoms, 2×2×2 k-mesh, spin-polarised): 25 s on 4 vCPUs (Intel Xeon).", "r²SCAN+U+rVV10 single point, 3 runs (spin-polarised): from 11 s (18 atoms, 32 k-points) to 1.7 min (71 atoms, 8 k-points) on 16 vCPUs (AMD EPYC), summing to 2.8 min.", "Together these used 5.0 vCPU-hours.", "Its runs, timed or not, include those on the perfect crystal, but not any shared ones behind its element's energy."]}}